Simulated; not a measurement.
{"what": "The passage of one O₂ molecule from the gas through monolayer 1H-MoS₂ with a hole of one ring (three Mo and three S columns).", "series": ["Gases through monolayer 1H-MoS₂ with a hole of one ring (three Mo and three S columns) (the gas changes)", "O₂ through openings in monolayer 1H-MoS₂ (the opening changes)", "O₂ through sheets with a hole of one ring (three metal and three chalcogen columns) (the sheet changes)"], "method": "Plane-wave PAW DFT in VASP 6.6.1, with Gaussian smearing of 0.01 eV, and a correction of the energy for the cell's dipole. Structures, and every value that names no other method, are from r²SCAN+rVV10 on Γ alone, at its own lattice constant. Structures, paths and vibrations are on quicker settings (450 eV, coarser grids and softer datasets), and the values under energies are single points at 500 eV. At each minimum and top the next lower total moment was tried too. So was the next higher, if the free guest and the empty sheet have that much, if moments were opposed, or if the gap for turning a spin was under 1.2 eV. Where a low-lying state had two or more unpaired electrons on separate atoms, one start with those opposed was tried as well. The values of HSE06+D3(BJ), rev-vdW-DF2, RPBE+D3(0) are single points at those structures, from r²SCAN+rVV10's lowest spin state and any of another total within 0.4 eV, and not their own minima or saddles. D3 is added by the library dftd3, with no three-body term. Each value under energies includes the change that r²SCAN+rVV10 gave on a shifted 2×2 k-mesh. The periodic cell is neutral, with one guest, and the sheet free-standing, with no substrate or field. Spin is collinear, with no spin–orbit coupling. Energies are static, with no zero-point or thermal terms, except where they say so.", "search": "The learned potential PET-MAD-S 1.6 proposed the structures. It relaxed the gas from 36 random places and turns within the sheet, each at a fixed height and within 3.9 Å of the defect's middle, and from ten above it. From 5 of the lowest of those in which the gas and the sheet stayed whole, it pulled the gas out to both sides, which gave no whole way through. For its well, r²SCAN+rVV10 also relaxed the gas from just over that middle, in two turns. Minima were relaxed in r²SCAN+rVV10 with every atom free and the cell fixed. No way was tried on which the gas comes out in pieces or changes atoms with the sheet, and reactions weren't searched for, so a lower route or minimum may exist.", "lab_check": "This kind missed four of its five marks against measurements, in r²SCAN+rVV10, one of them only for want of two rates. The barriers out of bilayer silica's cage for Ar, Kr and Xe are 1% under, 11% over and 22% over those that we infer from release temperatures on Ru (Zhong et al., Adv. Funct. Mater. 29, 1806583), so their rise from Ar to Xe is 57% too steep. Ten wells on graphene are 19% deeper in all than values scaled from graphite's, and neon's twice as deep. Three wells' heights are within 4%. Of twelve measured limits on rates through perfect sheets, ten are met, and for two we have no rate. We found no measured barrier for a known vacancy, boundary or hole, so those are unchecked.", "known_errors": "The search can miss a lower path or minimum. Eight random cases were searched again, harder and from another seed: seven gave the same within 2 meV, and one a top 16% higher. In cells 1.8 times as large, three cases on graphene and h-BN had tops and wells within 7%. The other functionals are at the main one's lattice constant, so part of their spread is strain. In graphene and h-BN, RPBE gains about 0.8 eV for each Å by which the sheet's bonds lengthen in all, which can be most of a low barrier, and rev-vdW-DF2 a third of that. On the chalcogenides that turns the relaxations' noise into up to 0.01 eV, or all of helium's well. ", "definitions": "Energies count from the free, relaxed gas and the empty sheet, unless they say otherwise. The path runs from above the sheet to below it. A height is that of the gas's centre of mass over the sheet's middle plane, as that lies about the opening. A well is a minimum in which the gas is whole, and none of its atoms lies within 1.2 times their covalent radii's sum of one of the sheet's. A minimum that fails that test counts as bonded, but for a noble gas's. The energy that is simply called the well's is that of the lowest before the path's first hump, or where the faces are alike, of any deeper one after its last, whose mirror image would come first. One within the opening is any between the first and last humps, and can lie outside the sheet. The contacts are the shortest, and the tightest for the atoms' covalent radii, and needn't be whole shells. An element's widening is the mean move, away from the gas and within the sheet's plane, of its atom that is nearest to the gas and any up to 0.3 Å further. A tilt is the angle of the molecule's axis from the upward normal.", "doubts": ["Some of these results are doubtful; see the notes after them."], "empty_sheet": {"cell": "Mo24S48", "lattice_constant_A": 3.176, "faces_are_alike": true, "widest_straight_channel_radius_to_the_nuclei_A": 3.45, "cell_moment_muB": 0, "largest_opposed_moments_in_the_atoms'_spheres_muB": {"HSE06+D3(BJ)": [0.58, -0.56]}, "gap_between_the_cells_levels_at_Γ_eV": {"HSE06+D3(BJ)": 0.88}, "about": "This is the lowest form that was found from starts near the plain cut. One whose atoms have hopped to other sites could be lower.", "largest_move_as_the_opening_relaxed_A": 0.22}, "free_gas": {"bonds_A": ["O–O 1.223"], "moment_muB": {"r²SCAN+rVV10": 2.0, "HSE06+D3(BJ)": 2.0, "rev-vdW-DF2": 2.0, "RPBE+D3(0)": 2.0}}, "outcome": "There is no barrier to give, as the learned potential found no way on which the gas came through whole and left the sheet's atoms in their places. DFT didn't test that. The search met a minimum in which the gas has broken, 6.93 eV under the free gas in r²SCAN+rVV10, which includes any change in the sheet's own form. The barrier to that wasn't calculated.", "energies": {"bonded_minimum_over_the_free_gas_eV": {"r²SCAN+rVV10": -6.93, "HSE06+D3(BJ)": -6.92, "rev-vdW-DF2": -6.71, "RPBE+D3(0)": -6.37}}, "bonded_minimum": {"height_A": 0.0, "from_the_axis_A": 0.99, "tilt_degrees": 90, "own_bonds_A": ["O–O 3.297"], "closest_contacts_A": ["O to Mo 1.71", "O to Mo 1.71"], "bader_charge_e": -1.55, "largest_move_of_a_sheet_atom_A": 0.17, "cell_moment_muB": {"r²SCAN+rVV10": 2.0, "HSE06+D3(BJ)": 2.0, "rev-vdW-DF2": 2.0, "RPBE+D3(0)": 2.0}, "largest_opposed_moments_in_the_atoms'_spheres_muB": {"HSE06+D3(BJ)": [0.81, -0.13]}, "gap_between_the_cells_levels_at_Γ_eV": {"r²SCAN+rVV10": 0.42, "HSE06+D3(BJ)": 0.77}}, "structures": {"about": "Cartesian positions in Å, from r²SCAN+rVV10, of the guest and then of 24 of the sheet's atoms about its way.", "cell": [[14.29, 8.25, 0.0], [-14.29, 8.25, 0.0], [0.0, 0.0, 17.0]], "empty": ["Mo 4.66 -0.90 0.00", "Mo 3.16 1.83 0.00", "S 4.70 0.93 1.55", "S 4.70 0.93 -1.55", "S -3.15 3.60 -1.55", "S 0.00 3.46 1.52", "S 0.00 3.45 -1.51", "S 3.15 3.60 1.56", "S 3.15 3.61 -1.56", "Mo -3.10 -3.59 0.00", "S -1.55 -4.53 1.56", "S -1.55 -4.53 -1.56", "Mo 0.00 -3.66 0.00", "S 1.55 -4.53 1.55", "S 1.55 -4.53 -1.56", "Mo 3.10 -3.58 0.00", "S 2.99 -1.72 1.51", "S 3.00 -1.72 -1.52", "Mo -4.66 -0.90 0.00", "S -2.99 -1.72 1.51", "S -2.99 -1.72 -1.51", "S -4.70 0.93 1.55", "S -4.70 0.93 -1.55", "Mo -3.16 1.83 0.00"], "bonded_minimum": ["O 0.03 -1.92 0.01", "O 1.68 0.93 0.00", "Mo 4.81 -0.90 0.00", "Mo 3.13 1.84 -0.01", "S 4.72 0.92 1.56", "S 4.72 0.92 -1.57", "S -3.15 3.61 -1.55", "S -0.04 3.59 1.52", "S -0.04 3.59 -1.53", "S 3.14 3.62 1.57", "S 3.14 3.62 -1.59", "Mo -3.14 -3.61 0.01", "S -1.57 -4.53 1.59", "S -1.57 -4.53 -1.57", "Mo -0.03 -3.63 0.01", "S 1.56 -4.55 1.57", "S 1.56 -4.55 -1.56", "Mo 3.19 -3.71 0.00", "S 3.08 -1.77 1.38", "S 3.07 -1.78 -1.38", "Mo -4.74 -0.93 0.00", "S -3.13 -1.76 1.53", "S -3.12 -1.76 -1.52", "S -4.70 0.92 1.55", "S -4.70 0.92 -1.55", "Mo -3.17 1.83 0.00"]}, "notes_on_the_results": {"doubts": ["2 of the proposed minima didn't relax in DFT, and could be lower."]}, "run_times": ["r²SCAN+rVV10 relaxations of the perfect sheet's unit in VASP, at eight lattice constants (3 atoms): 1,317 s on 8 vCPUs (AMD EPYC).", "starting structures, relaxed by the learned potential PET-MAD-S 1.6, 2 runs (72 atoms): 32 to 167 s each on 4 vCPUs (AMD EPYC, Intel Xeon).", "r²SCAN+rVV10 relaxation in VASP, with any trials of other spin states, 8 runs (72 to 74 atoms): 2,685 to 25,425 s each on 32 vCPUs (AMD EPYC, Intel Xeon).", "r²SCAN+rVV10 relaxation in VASP, with any trials of other spin states (2 atoms): 500 s on 8 vCPUs (AMD EPYC).", "a search for resting places and paths, by the learned potential PET-MAD-S 1.6 (74 atoms): 611 s on 8 vCPUs (AMD EPYC).", "single points in VASP, with any trials of other spin states, by r²SCAN+rVV10, rev-vdW-DF2, RPBE+D3(0), 2 runs (72 to 74 atoms): 19,402 to 37,204 s each on 16 vCPUs (AMD EPYC).", "single points in VASP, with any trials of other spin states, by r²SCAN+rVV10, HSE06+D3(BJ), 2 runs (72 to 74 atoms): 15,002 to 17,677 s each on 32 vCPUs (AMD EPYC, Intel Xeon).", "the guest's vibrations by finite differences, in r²SCAN+rVV10, in VASP (2 atoms): 1,235 s on 8 vCPUs (AMD EPYC).", "single points in VASP, with any trials of other spin states, by r²SCAN+rVV10, rev-vdW-DF2, RPBE+D3(0) (2 atoms): 1,187 s on 8 vCPUs (Intel Xeon).", "single points in VASP, with any trials of other spin states, by r²SCAN+rVV10, HSE06+D3(BJ) (2 atoms): 323 s on 8 vCPUs (AMD EPYC).", "single points in VASP, with any trials of other spin states, by r²SCAN+rVV10 (2 atoms): 155 s on 8 vCPUs (AMD EPYC)."]}